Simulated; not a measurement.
{"formula": "V12ZnAl3", "space_group": "Pmmm", "property": "plasma frequency and Fermi velocity", "method": {"name": "r²SCAN", "program": "The DFT code and BoltzTraP2 26.3.1", "known_error": "In our tests on 28 metals, its plasma frequencies missed the measured ones by 13% in the median and were mostly too high, most of all in the magnets Fe and FeSn, at 1.7 and 2.6 times the measured."}, "notes": ["BoltzTraP2 interpolated the bands from 1100 irreducible k-points. The sums over the Fermi surface are at 300 K, without spin–orbit coupling. The plasma frequency is Drude's, unscreened. All electrons are taken to have one mean free path λ, which isn't calculated. Correlations that make electrons heavier are left out.", "These are the figures of the magnetic order that is given, and can change much with that order.", "The remaining notes are on the crystal's structure and ground state.", "r²SCAN can give a metal moments that are too large, or that the real one lacks, and can choose the wrong order."], "structure": {"cell": {"a": 4.771, "b": 4.779, "c": 9.567}, "sites": [["V", "2i", 0.2492, 0, 0], ["V", "2j", 0.2495, 0, 0.5], ["V", "2r", 0, 0.5, 0.1234], ["V", "2r", 0, 0.5, 0.3712], ["V", "4v", 0.5, 0.2497, 0.2504], ["Zn", "1f", 0.5, 0.5, 0], ["Al", "1h", 0.5, 0.5, 0.5], ["Al", "2q", 0, 0, 0.2506]], "relaxed_in": "r²SCAN", "starting_structure": "a calculated one from the Alexandria database"}, "values": {"plasma_frequency_eV": 2.73, "rms_fermi_velocity_1e5_m_per_s": 1.96, "resistivity_times_mean_free_path_1e-16_ohm_m2": 14.1, "lowest_plasma_frequency_eV": 2.62, "highest_plasma_frequency_eV": 2.83, "resistivity_times_mean_free_path_along_best_axis_1e-16_ohm_m2": 13.0, "resistivity_times_mean_free_path_along_worst_axis_1e-16_ohm_m2": 16.0, "spin_polarisation_of_current_percent": -17}, "ground_state": {"method": "r²SCAN", "program": "dft", "energy_above_hull_meV_per_atom": 92, "magnetic_order": "ferromagnetic"}, "notes_on_the_results": {"notes": ["The plasma frequency is 2.83 eV along a, 2.73 along b and 2.62 along c, with a root mean square of 2.73.", "The resistivity times λ is 13.0 × 10⁻¹⁶ Ω m² along a, 13.8 along b and 16.0 along c, with a harmonic mean of 14.1.", "The mean plasma frequency is 1.76 eV for the majority spin and 2.08 eV for the minority spin, which add in squares. In these sums the two spins have 0.35 and 0.66 states per eV and atom, with root-mean-square velocities of 2.15 and 1.85 × 10⁵ m/s. With one relaxation time, the current's spin polarisation is 17%, in favour of the minority spin."]}, "run_times": {"this_property": ["r²SCAN single point with band energies, 9 runs (16 atoms, 448 k-points, spin-polarised): from 30 s (bands at 69 k-points) to 62 s (bands at 320 k-points) on 16 vCPUs (AMD EPYC), summing to 7.0 min.", "BoltzTraP2, band interpolation and Boltzmann transport, 4 runs (16 atoms): from 6 s (33 bands, 69 irreducible k-points) to 18 s (34 bands, 1,100 irreducible k-points) on 4 vCPUs (AMD EPYC), summing to 38 s.", "Together these used 1.9 vCPU-hours."]}}